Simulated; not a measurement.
{"material": "amorphous SiO₂/largely crystalline HfO₂ with an oxide layer of 50% B and 50% Sc, at 10.9×10¹⁴ cations/cm²", "family": "thinner and thicker dipole layers between amorphous silica and largely crystalline hafnia", "design": {"dopant": "Sc", "codopant": "B", "share": 50, "cations": 12}, "added_cations_1e14_per_cm2": {"B": 5.44, "Sc": 5.44}, "method": "Learned potentials made this structure. NEP89 quenched the two films, and PET-MAD relaxed them, and then, with every mass set to 25 u, melted the middle of the stack at 5000 K, held it at 3200 K for 4.5 ps, cooled it to 1400 K in 9 ps and then to 100 K, and relaxed it. r²SCAN at 500 eV (PAW, Γ point, dipole correction) then relaxed it for up to 12 steps, towards 0.12 eV/Å. Atoms tagged 0 stayed where the potentials put them, and those tagged 2 moved as one body. The undoped stacks' and crystalline oxides' values were calculated beforehand in the DFT code, with the same PAW files. A threshold shift is the vacuum step of a blank, which is the same stack with a layer of HfO₂, less this stack's. The blank's layer has as many cations as this one. What HSE06 adds to the blank is taken from a blank with eight. No cell was tested for whether bonds still join the silica to the hafnia.", "check_against_measurements": "At this dose the method failed its check. With La, Al and Y, mean shifts from the blank were 0.37 V off, where predicting no shift gives 0.29, though the three came out in the measured order. From the stack with no layer, which wasn't the check's zero, they were 0.20 V off. The measured values were interpolated or scaled from other doses, and the other elements and quantities are unchecked at this one. No measured shift was compared for B. Measured with Sc alone, in other stacks: −0.05 V for a whole film of its oxide, with fixed charge taken out (Adachi et al., ECS Transactions 11(4), 157, 2007).", "limits": "There is no silicon channel, gate metal or fixed charge, and the layer was put at the interface by hand. The potentials have no explicit long-range electrostatics. PET-MAD's energies favour large dipoles more than r²SCAN's do, so it probably exaggerates differences between layers. The slab's free faces can set its gap. The melt's height is fixed by an assumed volume for each oxide, which the added thickness mostly repeats.", "note": "This is one small glass. Its step scatters from glass to glass by 0.6 to 1.2 V, depending on the layer, so only the mean of many is a prediction. A state's shares are as the DFT code divides it among the atoms, and another division would give other shares.", "zero_of_the_shifts": "The blank only adds HfO₂ to HfO₂, which should shift nothing, yet its vacuum step lies 0.41 ± 0.05 V from that of the stack with no layer, for an unknown cause. So the zero of these shifts is unsure by about that much, and those from the blank were mostly more negative than the measured ones. This layer's mean shift is negative from the blank and positive from the stack with no layer, so the calculation doesn't show which way it moves a threshold.", "threshold_shift_of_all_cells_V": {"mean": -0.246, "standard_error": 0.081, "cells": 127, "mean_from_the_stack_with_no_layer": 0.161}, "r2SCAN": {"vacuum_step_hafnia_less_silica_eV": -2.11, "slab_gap_eV": 3.804, "highest_filled_state_shares": {"O": 0.95, "Si": 0.01, "Hf": 0.01, "Sc": 0.01, "B": 0.02}, "lowest_empty_state_shares": {"O": 0.4, "Si": 0.0, "Hf": 0.56, "Sc": 0.04, "B": 0.0}, "threshold_shift_V": 1.41, "largest_force_left_eV_per_angstrom": 0.091, "dopants": {"B": {"effective_coordination_number": 2.96, "oxygen_bond_angstrom": 1.368, "share_of_its_oxygens_on_Si": 0.53, "share_of_its_oxygens_on_Hf": 0.29}, "Sc": {"effective_coordination_number": 5.15, "oxygen_bond_angstrom": 2.101, "share_of_its_oxygens_on_Si": 0.36, "share_of_its_oxygens_on_Hf": 0.68}}, "Si_O_Si_bridges": 38, "oxygens_on_one_Si": 20, "O_O_bonds": 0}, "structure_from_the_learned_potentials": {"cell_angstrom": [10.5, 10.5, 30.0], "elements": "O O O O O O Si Si O Si Si O Si Si O O O Si O O O O O Si O Si O O O O O O Si O O Si Si Si O Si O O O O Si O O O Si O O Si Si Si O Si O O O Si O Si O O O Si O O O Si O O O Hf O Hf O O Hf O O O O O Hf Hf O O O O O O Hf O Hf O O O O Hf O O O O O O Hf Hf Hf Hf O O Hf O O O Hf Hf O O O Hf O O O Hf Hf Hf O Hf O O O Hf Hf O O Hf O O O O O Hf Sc Sc Sc O O O O O O O O Sc Sc B B B O O B O O B O O O O O B Sc O", "tags": "010010110101110000001111100001100101110110010101000011100010001111111111211221122212122212112112111122211112121122222122212122222121121112112111111111111111111111111111111111", "positions_angstrom": [[6.141, 8.973, 7.477], [0.135, 3.866, 11.715], [9.391, 1.949, 9.237], [10.166, 5.298, 6.431], [0.89, 7.712, 10.068], [6.963, 2.756, 8.59], [8.343, 3.214, 9.348], [9.846, 6.219, 13.773], [1.742, 6.793, 5.659], [4.497, 10.26, 10.647], [8.683, 5.002, 7.037], [8.668, 0.22, 11.24], [9.084, 3.885, 12.162], [1.917, 2.316, 17.257], [5.403, 3.307, 6.632], [3.148, 7.397, 7.836], [1.824, 9.548, 8.16], [3.17, 6.574, 6.431], [3.683, 3.306, 8.61], [4.172, 9.455, 9.226], [6.085, 10.1, 10.891], [10.064, 0.389, 13.55], [7.504, 8.642, 12.522], [3.885, 2.899, 10.158], [3.966, 6.272, 10.665], [0.199, 6.823, 6.181], [8.494, 9.266, 6.753], [4.538, 7.1, 5.703], [6.724, 8.22, 5.182], [4.181, 1.342, 10.374], [10.199, 0.168, 17.415], [7.877, 6.436, 6.816], [0.592, 8.653, 8.747], [2.495, 3.345, 10.829], [10.077, 9.801, 9.23], [9.025, 0.403, 9.686], [1.061, 7.912, 11.668], [4.348, 8.17, 16.867], [7.638, 0.006, 8.991], [7.301, 10.135, 11.931], [4.762, 7.123, 12.8], [3.407, 5.007, 6.683], [8.854, 4.558, 8.611], [2.511, 7.342, 12.232], [5.357, 8.448, 6.12], [6.637, 2.824, 16.984], [4.016, 9.436, 6.462], [5.28, 2.74, 19.218], [8.147, 7.855, 5.971], [7.968, 3.675, 6.352], [6.979, 1.038, 6.644], [7.304, 10.127, 7.465], [1.07, 0.14, 13.006], [5.288, 5.419, 10.154], [8.918, 2.683, 13.196], [4.506, 4.257, 7.598], [0.11, 7.644, 7.583], [5.345, 5.358, 8.512], [2.708, 5.387, 15.017], [3.329, 9.028, 7.911], [9.567, 7.525, 5.203], [6.842, 2.643, 6.98], [8.121, 3.61, 10.898], [1.012, 9.503, 11.869], [3.826, 9.744, 12.017], [7.816, 1.798, 13.959], [5.066, 3.891, 10.706], [9.102, 6.749, 15.088], [6.574, 6.118, 10.803], [1.54, 3.122, 12.083], [10.452, 7.226, 12.642], [2.003, 10.123, 14.24], [10.338, 3.584, 24.816], [5.142, 6.605, 20.679], [6.915, 2.661, 21.05], [10.337, 10.274, 23.291], [5.087, 9.156, 23.004], [8.512, 2.711, 19.019], [8.492, 1.33, 17.351], [5.086, 6.434, 22.804], [5.088, 3.904, 22.994], [6.835, 3.585, 24.814], [3.384, 0.027, 21.193], [8.587, 9.159, 22.998], [5.133, 1.406, 20.78], [6.837, 5.023, 23.284], [10.339, 6.39, 24.756], [10.335, 1.141, 24.768], [4.906, 0.172, 19.162], [1.586, 9.154, 22.999], [10.302, 5.312, 21.116], [3.193, 2.522, 20.673], [1.586, 7.682, 24.388], [3.411, 5.267, 21.186], [3.486, 4.016, 19.364], [8.588, 3.909, 23.002], [10.342, 2.586, 20.885], [8.543, 8.037, 18.702], [1.14, 2.415, 18.736], [3.401, 9.383, 19.404], [5.094, 1.183, 22.807], [8.587, 6.437, 22.802], [3.334, 8.83, 24.818], [1.594, 10.214, 19.354], [2.182, 0.85, 16.699], [10.256, 4.956, 17.247], [6.9, 3.987, 19.516], [1.587, 2.435, 24.393], [8.571, 6.773, 20.534], [5.086, 7.683, 24.391], [0.011, 7.742, 20.397], [3.367, 2.969, 17.622], [10.339, 5.021, 23.285], [3.337, 6.388, 24.76], [1.591, 6.432, 22.802], [10.335, 8.832, 24.815], [3.337, 10.268, 23.29], [10.174, 9.39, 19.067], [6.836, 6.391, 24.759], [6.837, 8.832, 24.817], [8.588, 1.189, 22.807], [1.454, 1.345, 20.65], [1.589, 3.902, 22.998], [6.745, 7.816, 20.577], [3.338, 3.582, 24.815], [3.338, 5.02, 23.285], [8.586, 7.687, 24.386], [5.088, 2.437, 24.389], [3.339, 1.14, 24.759], [8.599, 1.454, 20.769], [1.583, 1.182, 22.81], [3.304, 7.664, 20.404], [8.686, 5.364, 12.859], [6.837, 10.275, 23.292], [1.553, 6.429, 20.721], [6.762, 0.089, 21.098], [1.698, 5.074, 19.262], [8.587, 2.436, 24.393], [5.16, 5.256, 19.189], [6.793, 0.217, 17.442], [6.841, 1.142, 24.767], [2.231, 7.751, 15.185], [8.488, 5.359, 19.143], [1.28, 9.578, 16.237], [6.809, 9.422, 19.056], [9.529, 6.834, 17.06], [10.294, 4.045, 19.367], [6.85, 5.314, 21.14], [4.812, 8.807, 15.464], [3.036, 9.031, 17.424], [1.141, 3.302, 16.236], [8.537, 0.137, 19.237], [9.335, 2.916, 16.419], [1.46, 1.539, 12.33], [2.217, 3.829, 13.373], [6.826, 6.859, 12.535], [5.107, 1.491, 17.454], [9.5, 10.411, 14.684], [2.848, 6.598, 15.618], [10.362, 3.753, 16.563], [6.982, 0.757, 13.065], [9.97, 9.338, 15.298], [6.122, 2.623, 15.684], [0.461, 8.131, 17.56], [5.211, 8.217, 18.28], [3.781, 6.883, 11.856], [10.274, 0.023, 21.116], [0.466, 5.159, 14.226], [3.804, 6.64, 16.618], [8.452, 0.766, 15.151], [6.907, 2.954, 14.608], [1.788, 4.792, 14.224], [3.634, 8.818, 13.795], [5.014, 1.889, 15.554]]}, "structure_after_r2SCAN": {"cell_angstrom": [10.5, 10.5, 30.0], "elements": "O O O O O O Si Si O Si Si O Si Si O O O Si O O O O O Si O Si O O O O O O Si O O Si Si Si O Si O O O O Si O O O Si O O Si Si Si O Si O O O Si O Si O O O Si O O O Si O O O Hf O Hf O O Hf O O O O O Hf Hf O O O O O O Hf O Hf O O O O Hf O O O O O O Hf Hf Hf Hf O O Hf O O O Hf Hf O O O Hf O O O Hf Hf Hf O Hf O O O Hf Hf O O Hf O O O O O Hf Sc Sc Sc O O O O O O O O Sc Sc B B B O O B O O B O O O O O B Sc O", "tags": "010010110101110000001111100001100101110110010101000011100010001111111111211221122212122212112112111122211112121122222122212122222121121112112111111111111111111111111111111111", "positions_angstrom": [[6.141, 8.973, 7.477], [0.094, 3.892, 11.674], [9.391, 1.949, 9.237], [10.166, 5.298, 6.431], [0.891, 7.709, 10.059], [6.963, 2.756, 8.59], [8.341, 3.21, 9.34], [9.766, 6.249, 13.719], [1.742, 6.793, 5.659], [4.483, 10.279, 10.63], [8.683, 5.002, 7.037], [8.651, 0.222, 11.231], [9.047, 3.912, 12.132], [1.728, 2.382, 17.199], [5.403, 3.307, 6.632], [3.148, 7.397, 7.836], [1.824, 9.548, 8.16], [3.17, 6.574, 6.431], [3.683, 3.306, 8.61], [4.172, 9.455, 9.226], [6.064, 10.079, 10.887], [9.966, 0.404, 13.534], [7.465, 8.719, 12.603], [3.879, 2.916, 10.163], [3.932, 6.289, 10.658], [0.199, 6.823, 6.181], [8.494, 9.266, 6.753], [4.538, 7.1, 5.703], [6.724, 8.22, 5.182], [4.195, 1.362, 10.361], [10.025, 0.216, 17.367], [7.877, 6.436, 6.816], [0.592, 8.653, 8.747], [2.488, 3.342, 10.846], [10.077, 9.801, 9.23], [9.025, 0.404, 9.682], [1.028, 7.93, 11.652], [4.186, 8.224, 16.837], [7.638, 0.006, 8.991], [7.273, 10.18, 11.928], [4.726, 7.171, 12.783], [3.407, 5.007, 6.683], [8.854, 4.558, 8.611], [2.48, 7.38, 12.224], [5.357, 8.448, 6.12], [6.476, 2.938, 16.959], [4.016, 9.436, 6.462], [5.082, 2.813, 19.166], [8.147, 7.855, 5.971], [7.968, 3.675, 6.352], [6.979, 1.038, 6.644], [7.304, 10.127, 7.465], [0.97, 0.166, 12.98], [5.266, 5.444, 10.153], [8.888, 2.752, 13.218], [4.506, 4.257, 7.598], [0.11, 7.644, 7.583], [5.345, 5.358, 8.512], [2.617, 5.433, 14.986], [3.329, 9.028, 7.911], [9.567, 7.525, 5.203], [6.842, 2.643, 6.98], [8.082, 3.595, 10.885], [0.949, 9.519, 11.853], [3.774, 9.783, 11.988], [7.748, 1.876, 13.932], [5.047, 3.92, 10.716], [8.955, 6.789, 14.99], [6.539, 6.17, 10.801], [1.489, 3.14, 12.066], [10.409, 7.245, 12.604], [1.9, 10.15, 14.213], [10.138, 3.653, 24.752], [4.955, 6.664, 20.614], [6.728, 2.72, 20.98], [10.136, 10.344, 23.226], [4.886, 9.225, 22.939], [8.342, 2.774, 18.97], [8.345, 1.387, 17.301], [4.886, 6.503, 22.74], [4.887, 3.974, 22.93], [6.634, 3.654, 24.749], [3.196, 0.084, 21.131], [8.386, 9.229, 22.934], [4.939, 1.474, 20.711], [6.636, 5.092, 23.22], [10.139, 6.46, 24.692], [10.134, 1.21, 24.703], [4.701, 0.258, 19.087], [1.385, 9.224, 22.935], [10.114, 5.372, 21.055], [3.003, 2.584, 20.612], [1.385, 7.751, 24.323], [3.218, 5.323, 21.119], [3.298, 4.086, 19.304], [8.387, 3.979, 22.937], [10.158, 2.654, 20.832], [8.358, 8.104, 18.637], [0.952, 2.467, 18.679], [3.216, 9.453, 19.352], [4.894, 1.253, 22.742], [8.386, 6.506, 22.737], [3.133, 8.9, 24.754], [1.411, 10.272, 19.298], [1.988, 0.921, 16.628], [10.052, 5.052, 17.177], [6.711, 4.042, 19.438], [1.386, 2.505, 24.328], [8.375, 6.831, 20.472], [4.886, 7.753, 24.326], [-0.183, 7.797, 20.341], [3.181, 3.02, 17.58], [10.138, 5.09, 23.22], [3.137, 6.457, 24.695], [1.391, 6.501, 22.737], [10.134, 8.901, 24.75], [3.136, 10.338, 23.225], [9.991, 9.448, 19.012], [6.635, 6.46, 24.694], [6.636, 8.902, 24.752], [8.387, 1.258, 22.742], [1.268, 1.412, 20.583], [1.388, 3.972, 22.933], [6.556, 7.873, 20.515], [3.137, 3.651, 24.75], [3.137, 5.09, 23.22], [8.385, 7.756, 24.322], [4.888, 2.506, 24.324], [3.139, 1.209, 24.695], [8.418, 1.523, 20.707], [1.382, 1.251, 22.745], [3.11, 7.723, 20.332], [8.634, 5.398, 12.787], [6.636, 10.344, 23.227], [1.363, 6.492, 20.654], [6.561, 0.146, 21.028], [1.503, 5.136, 19.2], [8.387, 2.506, 24.329], [4.965, 5.322, 19.121], [6.612, 0.318, 17.393], [6.641, 1.211, 24.702], [2.096, 7.787, 15.15], [8.301, 5.415, 19.097], [1.149, 9.619, 16.182], [6.628, 9.508, 19.007], [9.36, 6.932, 16.965], [10.098, 4.112, 19.312], [6.645, 5.37, 21.077], [4.688, 8.823, 15.436], [2.881, 9.11, 17.366], [0.978, 3.408, 16.202], [8.357, 0.199, 19.185], [9.184, 2.976, 16.388], [1.364, 1.559, 12.306], [2.117, 3.836, 13.382], [6.783, 6.926, 12.524], [4.92, 1.602, 17.381], [9.375, 10.432, 14.656], [2.711, 6.642, 15.599], [10.19, 3.845, 16.508], [6.93, 0.866, 12.993], [9.821, 9.348, 15.274], [6.001, 2.743, 15.643], [0.307, 8.182, 17.525], [5.039, 8.29, 18.249], [3.751, 6.914, 11.841], [10.084, 0.088, 21.055], [0.373, 5.202, 14.218], [3.629, 6.696, 16.637], [8.341, 0.808, 15.115], [6.838, 3.02, 14.592], [1.693, 4.82, 14.21], [3.547, 8.854, 13.743], [4.856, 2.066, 15.494]]}, "run_times": ["melt and quench of 2 cells with the learned potential PET-MAD, 64 runs (174 atoms): 3,039 to 5,379 s each on 4 vCPUs (AMD EPYC).", "r²SCAN relaxation, 127 runs (174 atoms): 98 to 826 s each on 16 vCPUs (AMD EPYC, Intel Xeon).", "HSE06 single point, 4 runs (174 atoms): 584 to 919 s each on 16 vCPUs (AMD EPYC, Intel Xeon)."]}